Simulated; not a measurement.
{"series": "addition to dangling bonds, as the reaction changes (crystal: diamond; face: (111); cover of the other sites: H; at two neighbouring top atoms (bare C and bare C))", "what_changes": "the reaction", "about": "These values are gathered from the members' own records, and the series may have further members that aren't given here. A pair of members is compared in the methods that have both. The methods disagree on it if two put it in opposite orders, each by more than any stated margin, and it's otherwise too close to tell if one is within that margin. Signs are counted likewise. A percentage is null where the mean size is within the margin. Agreement between methods doesn't show that they're right.", "quantities": [{"quantity": "the barrier from the lowest earlier minimum on the surface to the saddle, in eV", "methods_and_checks": ["Plane-wave PAW DFT on slabs in the DFT code, with no zero-point terms. A learned potential proposed the structures, r²SCAN+rVV10 converged them, and any other method is a single point on those. This sort of step missed our check against measurements. Against the measured activation energy of acetylene's sticking on Si(001), with zero-point terms added and the lowest of our mechanisms, r²SCAN+rVV10 was 0.50 eV too low (311% of its size). On the same structures the error was 0.48 eV (302%) in HSE06-D3(BJ), 0.41 eV (255%) in rev-vdW-DF2, 0.01 eV (6%) in RPBE. An apparent activation energy of sticking is only a rough measure of the saddle's energy from the gas. RPBE has no dispersion term, so can put a state that dispersion binds, as it does a large adsorbed molecule, far too high. The methods' agreement is therefore also counted without it."], "members": [{"member": "C₂H₂(g) → C₂H₂*", "note": "Its own record lists a doubt.", "r²SCAN+rVV10": 0.04, "HSE06-D3(BJ)": 0.08, "rev-vdW-DF2": -0.1, "RPBE": 0.14, "ωB97M-V": 0.11}, {"member": "C₂H₄(g) → C₂H₄*", "note": "A path with no barrier was found."}, {"member": "SiH₂(g) → SiH₂*", "note": "Its own record lists a doubt. Its barrier counts from a state that already has one of the new bonds, so its saddle is only the later part's.", "r²SCAN+rVV10": 0.09, "HSE06-D3(BJ)": 0.11, "rev-vdW-DF2": 0.0, "RPBE": 0.04, "ωB97M-V": 0.11}], "agreement": {"margin": 0.03, "all methods but RPBE": {"on_each_member's_sign": {"agree": 0, "disagree": 1, "too_close_to_tell": 1}, "on_each_pair's_order": {"agree": 0, "disagree": 0, "too_close_to_tell": 1}}, "all methods": {"on_each_member's_sign": {"agree": 0, "disagree": 1, "too_close_to_tell": 1}, "on_each_pair's_order": {"agree": 0, "disagree": 1}}, "HSE06-D3(BJ) against r²SCAN+rVV10": {"on_each_member's_sign": {"agree": 2, "disagree": 0}, "on_each_pair's_order": {"agree": 0, "disagree": 0, "too_close_to_tell": 1}, "mean_difference": 0.03, "mean_absolute_difference_as_percent_of_the_mean_size": 46.2, "mean_absolute_difference_in_changes_between_members_as_percent_of_their_mean_size": 40.0}, "rev-vdW-DF2 against r²SCAN+rVV10": {"on_each_member's_sign": {"agree": 0, "disagree": 1, "too_close_to_tell": 1}, "on_each_pair's_order": {"agree": 1, "disagree": 0}, "mean_difference": -0.115, "mean_absolute_difference_as_percent_of_the_mean_size": 176.9, "mean_absolute_difference_in_changes_between_members_as_percent_of_their_mean_size": 100.0}, "ωB97M-V against r²SCAN+rVV10": {"on_each_member's_sign": {"agree": 2, "disagree": 0}, "on_each_pair's_order": {"agree": 0, "disagree": 0, "too_close_to_tell": 1}, "mean_difference": 0.045, "mean_absolute_difference_as_percent_of_the_mean_size": 69.2, "mean_absolute_difference_in_changes_between_members_as_percent_of_their_mean_size": 100.0}, "RPBE against r²SCAN+rVV10": {"on_each_member's_sign": {"agree": 2, "disagree": 0}, "on_each_pair's_order": {"agree": 0, "disagree": 1}, "mean_difference": 0.025, "mean_absolute_difference_as_percent_of_the_mean_size": 115.4, "mean_absolute_difference_in_changes_between_members_as_percent_of_their_mean_size": 300.0}}}, {"quantity": "the largest rise on the whole way from the reactants to the products, any desorption included, in eV", "methods_and_checks": ["Plane-wave PAW DFT on slabs in the DFT code, with no zero-point terms. A learned potential proposed the structures, r²SCAN+rVV10 converged them, and any other method is a single point on those. This sort of step missed our check against measurements. Against the measured activation energy of acetylene's sticking on Si(001), with zero-point terms added and the lowest of our mechanisms, r²SCAN+rVV10 was 0.50 eV too low (311% of its size). On the same structures the error was 0.48 eV (302%) in HSE06-D3(BJ), 0.41 eV (255%) in rev-vdW-DF2, 0.01 eV (6%) in RPBE. An apparent activation energy of sticking is only a rough measure of the saddle's energy from the gas. RPBE has no dispersion term, so can put a state that dispersion binds, as it does a large adsorbed molecule, far too high. The methods' agreement is therefore also counted without it."], "members": [{"member": "C₂H₂(g) → C₂H₂*", "note": "Its own record lists a doubt.", "r²SCAN+rVV10": 0.04, "HSE06-D3(BJ)": 0.08, "rev-vdW-DF2": 0.0, "RPBE": 0.32, "ωB97M-V": 0.11}, {"member": "C₂H₄(g) → C₂H₄*", "note": "No saddle was found. Its own record lists a doubt.", "r²SCAN+rVV10": 0.0}, {"member": "SiH₂(g) → SiH₂*", "note": "Its own record lists a doubt. Its barrier counts from a state that already has one of the new bonds, so its saddle is only the later part's.", "r²SCAN+rVV10": 0.09, "HSE06-D3(BJ)": 0.11, "rev-vdW-DF2": 0.0, "RPBE": 0.04, "ωB97M-V": 0.11}], "agreement": {"margin": 0.03, "all methods but RPBE": {"on_each_member's_sign": {"agree": 0, "disagree": 0, "too_close_to_tell": 2}, "on_each_pair's_order": {"agree": 0, "disagree": 0, "too_close_to_tell": 1}}, "all methods": {"on_each_member's_sign": {"agree": 0, "disagree": 0, "too_close_to_tell": 2}, "on_each_pair's_order": {"agree": 0, "disagree": 1}}, "HSE06-D3(BJ) against r²SCAN+rVV10": {"on_each_member's_sign": {"agree": 2, "disagree": 0}, "on_each_pair's_order": {"agree": 0, "disagree": 0, "too_close_to_tell": 1}, "mean_difference": 0.03, "mean_absolute_difference_as_percent_of_the_mean_size": 46.2, "mean_absolute_difference_in_changes_between_members_as_percent_of_their_mean_size": 40.0}, "rev-vdW-DF2 against r²SCAN+rVV10": {"on_each_member's_sign": {"agree": 0, "disagree": 0, "too_close_to_tell": 2}, "on_each_pair's_order": {"agree": 0, "disagree": 0, "too_close_to_tell": 1}, "mean_difference": -0.065, "mean_absolute_difference_as_percent_of_the_mean_size": 100.0, "mean_absolute_difference_in_changes_between_members_as_percent_of_their_mean_size": 100.0}, "ωB97M-V against r²SCAN+rVV10": {"on_each_member's_sign": {"agree": 2, "disagree": 0}, "on_each_pair's_order": {"agree": 0, "disagree": 0, "too_close_to_tell": 1}, "mean_difference": 0.045, "mean_absolute_difference_as_percent_of_the_mean_size": 69.2, "mean_absolute_difference_in_changes_between_members_as_percent_of_their_mean_size": 100.0}, "RPBE against r²SCAN+rVV10": {"on_each_member's_sign": {"agree": 2, "disagree": 0}, "on_each_pair's_order": {"agree": 0, "disagree": 1}, "mean_difference": 0.115, "mean_absolute_difference_as_percent_of_the_mean_size": 253.8, "mean_absolute_difference_in_changes_between_members_as_percent_of_their_mean_size": 660.0}}}, {"quantity": "the saddle's energy from the gas, in eV", "methods_and_checks": ["Plane-wave PAW DFT on slabs in the DFT code, with no zero-point terms. A learned potential proposed the structures, r²SCAN+rVV10 converged them, and any other method is a single point on those. This sort of step missed our check against measurements. Against the measured activation energy of acetylene's sticking on Si(001), with zero-point terms added and the lowest of our mechanisms, r²SCAN+rVV10 was 0.50 eV too low (311% of its size). On the same structures the error was 0.48 eV (302%) in HSE06-D3(BJ), 0.41 eV (255%) in rev-vdW-DF2, 0.01 eV (6%) in RPBE. An apparent activation energy of sticking is only a rough measure of the saddle's energy from the gas. RPBE has no dispersion term, so can put a state that dispersion binds, as it does a large adsorbed molecule, far too high. The methods' agreement is therefore also counted without it."], "members": [{"member": "C₂H₂(g) → C₂H₂*", "note": "Its own record lists a doubt.", "r²SCAN+rVV10": -0.15, "HSE06-D3(BJ)": -0.11, "rev-vdW-DF2": -0.32, "RPBE": 0.32, "ωB97M-V": -0.11}, {"member": "C₂H₄(g) → C₂H₄*", "note": "A path with no barrier was found."}, {"member": "SiH₂(g) → SiH₂*", "note": "Its own record lists a doubt. Its barrier counts from a state that already has one of the new bonds, so its saddle is only the later part's.", "r²SCAN+rVV10": -2.76, "HSE06-D3(BJ)": -2.84, "rev-vdW-DF2": -2.74, "RPBE": -2.01, "ωB97M-V": -2.61}], "agreement": {"margin": 0.03, "all methods but RPBE": {"on_each_member's_sign": {"agree": 2, "disagree": 0}, "on_each_pair's_order": {"agree": 1, "disagree": 0}}, "all methods": {"on_each_member's_sign": {"agree": 1, "disagree": 1}, "on_each_pair's_order": {"agree": 1, "disagree": 0}}, "HSE06-D3(BJ) against r²SCAN+rVV10": {"on_each_member's_sign": {"agree": 2, "disagree": 0}, "on_each_pair's_order": {"agree": 1, "disagree": 0}, "mean_difference": -0.02, "mean_absolute_difference_as_percent_of_the_mean_size": 4.1, "mean_absolute_difference_in_changes_between_members_as_percent_of_their_mean_size": 4.6}, "rev-vdW-DF2 against r²SCAN+rVV10": {"on_each_member's_sign": {"agree": 2, "disagree": 0}, "on_each_pair's_order": {"agree": 1, "disagree": 0}, "mean_difference": -0.075, "mean_absolute_difference_as_percent_of_the_mean_size": 6.5, "mean_absolute_difference_in_changes_between_members_as_percent_of_their_mean_size": 7.3}, "ωB97M-V against r²SCAN+rVV10": {"on_each_member's_sign": {"agree": 2, "disagree": 0}, "on_each_pair's_order": {"agree": 1, "disagree": 0}, "mean_difference": 0.095, "mean_absolute_difference_as_percent_of_the_mean_size": 6.5, "mean_absolute_difference_in_changes_between_members_as_percent_of_their_mean_size": 4.2}, "RPBE against r²SCAN+rVV10": {"on_each_member's_sign": {"agree": 1, "disagree": 1}, "on_each_pair's_order": {"agree": 1, "disagree": 0}, "mean_difference": 0.61, "mean_absolute_difference_as_percent_of_the_mean_size": 41.9, "mean_absolute_difference_in_changes_between_members_as_percent_of_their_mean_size": 10.7}}}, {"quantity": "the reaction energy, in eV", "methods_and_checks": ["Plane-wave PAW DFT on slabs in the DFT code, with no zero-point terms. A learned potential proposed the structures, r²SCAN+rVV10 converged them, and any other method is a single point on those. This sort of step missed our check against measurements. Against the measured activation energy of acetylene's sticking on Si(001), with zero-point terms added and the lowest of our mechanisms, r²SCAN+rVV10 was 0.50 eV too low (311% of its size). On the same structures the error was 0.48 eV (302%) in HSE06-D3(BJ), 0.41 eV (255%) in rev-vdW-DF2, 0.01 eV (6%) in RPBE. An apparent activation energy of sticking is only a rough measure of the saddle's energy from the gas. RPBE has no dispersion term, so can put a state that dispersion binds, as it does a large adsorbed molecule, far too high. The methods' agreement is therefore also counted without it."], "members": [{"member": "C₂H₂(g) → C₂H₂*", "note": "Its own record lists a doubt.", "r²SCAN+rVV10": -4.3, "HSE06-D3(BJ)": -4.65, "rev-vdW-DF2": -4.52, "RPBE": -3.56, "ωB97M-V": -4.77}, {"member": "C₂H₄(g) → C₂H₄*", "note": "Its own record lists a doubt.", "r²SCAN+rVV10": -3.96, "HSE06-D3(BJ)": -4.27, "rev-vdW-DF2": -4.13, "RPBE": -2.98, "ωB97M-V": -4.55}, {"member": "SiH₂(g) → SiH₂*", "note": "Its own record lists a doubt. Its barrier counts from a state that already has one of the new bonds, so its saddle is only the later part's.", "r²SCAN+rVV10": -4.14, "HSE06-D3(BJ)": -4.42, "rev-vdW-DF2": -4.2, "RPBE": -3.46, "ωB97M-V": -4.45}], "agreement": {"margin": 0.03, "all methods but RPBE": {"on_each_member's_sign": {"agree": 3, "disagree": 0}, "on_each_pair's_order": {"agree": 2, "disagree": 1}}, "all methods": {"on_each_member's_sign": {"agree": 3, "disagree": 0}, "on_each_pair's_order": {"agree": 2, "disagree": 1}}, "HSE06-D3(BJ) against r²SCAN+rVV10": {"on_each_member's_sign": {"agree": 3, "disagree": 0}, "on_each_pair's_order": {"agree": 3, "disagree": 0}, "mean_difference": -0.313, "mean_absolute_difference_as_percent_of_the_mean_size": 7.6, "mean_absolute_difference_in_changes_between_members_as_percent_of_their_mean_size": 20.6}, "rev-vdW-DF2 against r²SCAN+rVV10": {"on_each_member's_sign": {"agree": 3, "disagree": 0}, "on_each_pair's_order": {"agree": 3, "disagree": 0}, "mean_difference": -0.15, "mean_absolute_difference_as_percent_of_the_mean_size": 3.6, "mean_absolute_difference_in_changes_between_members_as_percent_of_their_mean_size": 47.1}, "ωB97M-V against r²SCAN+rVV10": {"on_each_member's_sign": {"agree": 3, "disagree": 0}, "on_each_pair's_order": {"agree": 2, "disagree": 1}, "mean_difference": -0.457, "mean_absolute_difference_as_percent_of_the_mean_size": 11.0, "mean_absolute_difference_in_changes_between_members_as_percent_of_their_mean_size": 82.4}, "RPBE against r²SCAN+rVV10": {"on_each_member's_sign": {"agree": 3, "disagree": 0}, "on_each_pair's_order": {"agree": 3, "disagree": 0}, "mean_difference": 0.8, "mean_absolute_difference_as_percent_of_the_mean_size": 19.4, "mean_absolute_difference_in_changes_between_members_as_percent_of_their_mean_size": 88.2}}}]}